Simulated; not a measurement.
{"formula": "BaYCuSe3", "space_group": "P2_1/m", "property": "effective masses", "method": {"name": "r²SCAN+rVV10 without spin–orbit coupling or phonons, as the bare bands' conductivity masses, averaged over each edge's carriers at 300 K", "program": "The DFT code and BoltzTraP2 26.3.1"}, "notes": ["A carrier's mass is the harmonic mean over directions.", "The distance to the next band is the least at one k-point, among the states within 0.1 eV of the edge.", "The remaining notes are on the crystal's structure and ground state.", "r²SCAN+rVV10 puts Cu's and Ag's filled d levels too high, so such a compound's gap is typically 0.6 to 1.1 eV too narrow, and can close."], "caution": "Some of these results are doubtful; see the notes after them.", "structure": {"cell": {"a": 8.764, "b": 4.134, "c": 9.176, "beta": 105.57}, "sites": [["Ba", "2e", 0.1947, 0.25, 0.2455], ["Y", "2e", 0.6755, 0.25, 0.1606], ["Cu", "2e", 0.0796, 0.25, 0.5884], ["Se", "2e", 0.1081, 0.25, 0.8641], ["Se", "2e", 0.5503, 0.25, 0.8346], ["Se", "2e", 0.7874, 0.25, 0.4765]], "relaxed_in": "r²SCAN+rVV10", "starting_structure": "a calculated one from the Open Quantum Materials Database"}, "values": {"electron_mass_mₑ": 0.52, "electron_masses_by_direction_mₑ": {"along b": 0.29, "along a": 0.43, "normal to the ab plane": 41}, "electron_density_of_states_mass_mₑ": 1.3, "effective_density_of_conduction_states_at_300_K_per_cm3": 3.7e+19, "conduction_bottom_at": "Γ", "distance_to_the_next_conduction_band_eV": 0.51, "hole_mass_mₑ": 1.3, "hole_masses_by_direction_mₑ": {"along b": 0.47, "at 14° from [101]": 5.8, "at 12° from [10−1]": 28}, "hole_density_of_states_mass_mₑ": 2.8, "effective_density_of_valence_states_at_300_K_per_cm3": 1.1e+20, "valence_top_at": "Γ", "distance_to_the_next_valence_band_eV": 0.14}, "ground_state": {"method": "r²SCAN+rVV10", "program": "dft", "energy_above_hull_meV_per_atom": 36, "magnetic_order": "none"}, "notes_on_the_results": {"notes": ["The gap of these bands, 0.83 eV, is well under HSE06's with spin–orbit coupling, 1.47, so a light band's mass is probably too light.", "The remaining notes are on the crystal's structure and ground state.", "The crystal lies 36 meV per atom above another structure of this formula, one from the Materials Project in space group Cmcm."], "on_the_method": {"known_error": "These bands' gap is far from HSE06's, which our tests don't cover, and a light band's mass can then be off by a factor of two or more."}}, "run_times": {"this_property": ["r²SCAN+rVV10 single point with band energies, 6 runs (12 atoms, 72 k-points): from 14 s (bands at 52 k-points) to 24 s (bands at 252 k-points) on 16 vCPUs, summing to 1.9 min.", "r²SCAN+rVV10 single point with band energies (12 atoms, 72 k-points, bands at 1 k-point): 11 s on 4 vCPUs (AMD EPYC).", "BoltzTraP2, band interpolation and Boltzmann transport (12 atoms, 3 bands, 681 irreducible k-points): 27 s on 4 vCPUs (AMD EPYC).", "Together these used 33 vCPU-minutes."]}}